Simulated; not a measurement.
{"formula": "MnTiO3", "space_group": "Pnma", "property": "magnetic ground state among collinear orders", "method": {"name": "r²SCAN+U (U = 1.7 eV on Mn and 1.4 eV on Ti)", "program": "dft", "known_error": "On oxides and halides with a U in our tests, it told rightly whether a magnet has a net moment or is an antiferromagnet in 158 of 184, missed measured ordered moments by 0.3 μB on average, and gave an order to 10 of 11 that really have none. Its competing phases and elements may have used one too. Put on one zero, their energies agreed within 0.13 meV per atom in nine of ten, but about one magnetic run in fifty ended in another state."}, "notes": ["The moments are spins alone, and a site's is that within a sphere whose radius is about 0.4 of its atom's shortest bond.", "A real form can lie above another if it is made at high pressure or temperature. DFT can also misrank two forms, as r²SCAN puts rutile above anatase, and hcp Co above bcc.", "In our tests on oxides of divalent Mn or Ni, the gap in r²SCAN with a U was mostly too narrow, by up to 1.8 eV."], "caution": "Some of these results are doubtful; see the notes after them.", "structure": {"cell": {"a": 5.35, "b": 7.494, "c": 5.158}, "sites": [["Mn", "4c", 0.0527, 0.25, 0.4874], ["Ti", "4a", 0, 0, 0], ["O", "4c", 0.4545, 0.25, 0.6146], ["O", "8d", 0.1946, 0.5602, 0.6904]], "relaxed_in": "r²SCAN+U (U = 1.7 eV on Mn and 1.4 eV on Ti)", "starting_structure": "a calculated one from the Materials Project"}, "values": {"magnetic_order": "antiferromagnetic", "kind_of_order_is_decided_in_this_method": true, "net_moment_μB_per_formula_unit": 0.0, "site_moments_μB": {"Mn": [4.18, -4.18]}, "list_of_orders": [{"order": "the ground state's order (spins opposed in all of the Mn–Mn pairs at 3.63 Å, half at 3.80 Å and all at 5.03 Å)", "energy_meV_per_magnetic_atom": -18.5}, {"order": "spins opposed in half of the Mn–Mn pairs at 3.63 Å, 3/4 at 3.80 Å and half at 5.03 Å", "energy_meV_per_magnetic_atom": -15.6}, {"order": "spins opposed in none of the Mn–Mn pairs at 3.63 Å, half at 3.80 Å and all at 5.03 Å", "energy_meV_per_magnetic_atom": -15.3}, {"order": "spins opposed in none of the Mn–Mn pairs at 3.63 Å, 3/4 at 3.80 Å and half at 5.03 Å", "energy_meV_per_magnetic_atom": -14.7}, {"order": "parallel spins", "energy_meV_per_magnetic_atom": 0}]}, "ground_state": {"method": "r²SCAN+U", "program": "dft", "energy_above_hull_meV_per_atom": 51}, "notes_on_the_results": {"notes": ["By their coarse meshes of k-points, the list's energies can be several meV off.", "The crystal lies 51 meV per atom above another structure of this formula, a measured one (COD 9007384) in space group R-3.", "Spins are opposed in all of the Mn–Mn pairs at 3.63 Å and in none at 3.79 Å. The spins form alternating (100) layers, 2.7 Å apart. The pairs that O bridges at over 140° are Mn–O–Mn at 5.02 Å (154°), all opposed.", "This is the lowest state found from 13 collinear starts. The list's distances and energies, per Mn, are from rougher runs with fewer k-points, on the structure relaxed from parallel spins. With the two compared states relaxed and with the full k-points, this state lies 19.0 meV per Mn below parallel spins. The list leaves out further states, from −14.5 up."]}}